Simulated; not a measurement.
{"formula": "C13H9N3O2", "space_group": "P2_1", "property": "band gap", "method": {"name": "HSE06, without phonons or spin–orbit coupling, but for the values that name the coupling", "program": "dft", "known_error": ""}, "notes": ["Coordinates of k are in the reciprocal axes of the conventional cell."], "structure": {"cell": {"a": 7.477, "b": 7.032, "c": 9.941, "beta": 103.02}, "sites": [["C", "2a", 0.0114, -0.0004, 0.01], ["C", "2a", 0.0281, 0.5874, 0.4214], ["C", "2a", 0.0601, 0.5, 0.3011], ["C", "2a", 0.048, 0.9683, 0.1514], ["C", "2a", 0.1423, 0.9586, 0.9344], ["C", "2a", 0.1623, 0.1318, 0.6115], ["C", "2a", 0.1736, 0.6176, 0.5354], ["C", "2a", 0.2194, 0.9032, 0.2214], ["C", "2a", 0.2333, 0.4325, 0.2936], ["C", "2a", 0.312, 0.8873, 0.0061], ["C", "2a", 0.3468, 0.5583, 0.5263], ["C", "2a", 0.353, 0.8643, 0.1485], ["C", "2a", 0.3752, 0.4658, 0.4073], ["H", "2a", 0.0588, 0.4976, 0.7936], ["H", "2a", 0.1187, 0.5598, 0.0422], ["H", "2a", 0.1522, 0.6873, 0.6276], ["H", "2a", 0.2427, 0.2008, 0.5479], ["H", "2a", 0.2586, 0.3606, 0.2034], ["H", "2a", 0.2485, 0.8797, 0.332], ["H", "2a", 0.4617, 0.5817, 0.6128], ["H", "2a", 0.4869, 0.8089, 0.1983], ["H", "2a", 0.512, 0.4194, 0.4032], ["O", "2a", 0.401, 0.7318, 0.8279], ["O", "2a", 0.3881, 0.3586, 0.0115], ["N", "2a", 0.1063, 1.0008, 0.7932], ["N", "2a", 0.2406, 0.0822, 0.7387], ["N", "2a", 0.4511, 0.8234, 0.9344]], "relaxed_in": "r²SCAN+rVV10", "starting_structure": "a measured one from the Crystallography Open Database"}, "values": {"band_gap_eV": 2.74, "gap_type": "indirect", "valence_top_at": "Γ", "conduction_bottom_at": "zone-boundary point k = (0.5, 0, −0.5)", "least_direct_gap_eV": 2.79, "least_direct_gap_at": "Γ", "band_gap_with_spin_orbit_eV": 2.74}, "ground_state": {"method": "r²SCAN+rVV10", "program": "dft", "energy_above_hull_meV_per_atom": 371, "band_gap_eV": 1.93, "magnetic_order": "none"}, "notes_on_the_results": {"notes": ["Spin–orbit coupling doesn't change the gap in r²SCAN on this structure, and so is taken not to change HSE06's."]}, "run_times": {"this_property": ["HSE06 single point with band energies (54 atoms, 18 k-points, bands at 6 k-points): 43 s on 16 vCPUs (AMD EPYC).", "r²SCAN single point, 2 runs (54 atoms): 8 s (18 k-points) and 18 s (72 k-points) on 16 vCPUs (Intel Xeon).", "r²SCAN single point with band energies, 2 runs (54 atoms, 18 k-points): 15 s (bands at 10 k-points) and 21 s (bands at 56 k-points) on 16 vCPUs (AMD EPYC).", "r²SCAN+SOC single point with band energies (54 atoms, 18 k-points, with a search for the band edges over many further k-points): 2.3 min on 16 vCPUs (AMD EPYC).", "Together these used 65 vCPU-minutes.", "Of these, the runs added for a study of the band edges with spin–orbit coupling (methods run: r²SCAN, r²SCAN+SOC) used 53 vCPU-minutes.", "A calculation may also rest on runs that weren't added for it."]}}